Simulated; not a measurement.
{"property": "core-level binding energies and their shifts (XPS)", "surface": "Si₀.₅Ge₀.₅(100)-(2×1), with one H on each dimer atom", "species": "XeF2 (xenon difluoride), after a reaction on the surface. It is split into Xe (with no bond to the surface), F (bonded to the surface's Si) and F (bonded to the surface's Ge). Within the adsorbate 2 Xe–F bonds opened. Within the slab 1 Ge–Si bond opened.", "structure_from": "r²SCAN+rVV10 in our DFT code relaxed it, after a search with a learned potential. That search was for the whole adsorbate and met this product on the way, so other products may lie lower, and the barrier to it wasn't calculated. In that functional it lies at -5.90 eV from the clean slab and the free adsorbate.", "series": ["Core levels of the products of the adsorption of fluorinating gases on Si₀.₅Ge₀.₅(100)-(2×1), with one H on each dimer atom, changing the gas", "Core levels of the products of the adsorption of XeF2 on H-ended (100) faces, changing the semiconductor", "Core levels of the products of the adsorption of XeF2 on Si₀.₅Ge₀.₅(100), changing how the surface is ended"], "slab": "The slab was cut from the bulk crystal, with 7 atomic layers and an H-capped back. The lowest 2 layers and their H are held. Here its cell has 28 Si, 28 Ge, 24 H, Xe and 2 F in all, on 1.22 nm², which makes 0.82 of the added species per nm². The alloy is one random arrangement, with each layer half Ge and every dimer Si–Ge, whereas Ge gathers at a real face.", "definition": "A binding energy is the energy that takes one electron out of that atom's core shell, with the other electrons relaxed and the nuclei held, as in the main line of an X-ray photoelectron spectrum (XPS). It counts from the clean face's vacuum level, with the substrate's own lines held where they are on the clean face, as spectra are aligned in practice. A measured spectrum counts from the sample's Fermi level, and so lies several eV lower, so it's the distances between the lines here, the substrate's included, that compare with one. A shift is this line less the other, so that a positive one is a higher binding energy. Its initial-state part is the change in the depth of the shell's Kohn–Sham level without a hole, and its final-state part is the rest, which is negative where the hole is better screened. Satellites, multiplets and vibrations are left out.", "method": "Plane-wave PAW DFT in VASP 6.6.1, in r²SCAN, HSE06 and PBEsol, all on that one structure, with a cutoff of 450 eV, real-space projectors, Gaussian smearing of 0.05 eV, a shifted 2×2 mesh, and the Coulomb kernel cut off across the vacuum. The PAW files are Si_GW, Ge_d, H, Xe_GW and F. Each energy is the difference of two self-consistent total energies, with and without the hole (ΔSCF). The hole is spherical and has no spin, and the rest of the core is frozen. The runs have no spin. The electron leaves the slab. Our own classical correction turns the thin slab, with a hole in every cell, into a thick solid with one hole. It treats the hole as a charge in a layered dielectric (after Komsa and Pasquarello, Phys. Rev. Lett. 110, 095505, 2013), whose permittivity is the slab's own answer to a field in r²SCAN. With a hole the bands' fillings are held, with few or no empty bands, so VASP's warnings of too few bands and of their order are expected. The energy is minimised until a step gains under 3 meV, or for at most 16 steps (twice, if those still gain over 30), in PBEsol from the ground state's orbitals, and then in each other functional from the last one's. That aims at the state which grows out of the ground state, though where the hole pulls an empty level down, electrons can drift into it. Ge's 3d shell is in the valence, so a hole in its 3p shell stands in for one in 3d. HSE06 took one point of that mesh, plus r²SCAN's change from there to the whole mesh. Charges are Bader's, from critic2, and count the hole's own. They're only a rough guide to a shift, since a hole makes its atom's basin swell, and the border between two atoms of one element moves easily. So a species' gain of Bader electrons overstates what the hole draws from the slab, most of all where its atom is bonded to the surface. A bond here is a distance within about 0.4 Å of the sum of two covalent radii.", "scale": "The calculation gives only differences, so each functional is made to match one measured line of each element, which no shift depends on: F 1s at 694.31 eV in HF gas (as given by Beach, 1985); Xe 3d5/2 at 676.7 eV in Xe gas (as given by Schippers et al., 2014); Ge 3d5/2 at 36.85 eV in GeH4 gas (our estimate from the unresolved doublet's 36.9 eV in Perry and Jolly, 1973, on a later calibration); Si 2p3/2 at 107.1 eV in SiH4 gas (our estimate from the 107.3 eV that Ozaki et al., 2016 give for Si 2p, which we take for the doublet's centre).", "known_errors": "Our lab check was on bare and ended faces of Si, Ge, diamond and SiC, small organic molecules on Si and Ge, and bare III–V faces. r²SCAN missed 31 measured shifts between two lines of one element in one sample by 0.12 eV on average, or 25% of their mean size (HSE06 by 0.12 eV and PBEsol by 0.14 eV), and by 0.6 at most, and had the right sign in 24 of the 25 of 0.2 eV or more. It missed 6 distances between lines of unlike elements by 0.17 eV on average, or 0.06% (HSE06 by 0.16 eV and PBEsol by 0.24 eV), and by 0.3 at most. In a change of those from one species or surface to another it missed by 0.23 eV, or 25% of the changes' mean size. That met our own marks. It had no case like this one, with such a species on this sort of substrate, so these values' errors may be larger. On the molecules by which we chose the PAW files, r²SCAN's shifts differed on average from those of all-electron PySCF, whose whole core relaxes, by 0.03 eV for F (3%; 8 molecules; 0.01 eV in the final-state part alone), 0.04 eV for Xe (1%; 2 molecules; 0.05 eV in the final-state part alone), 0.04 eV for Ge (1%; 5 molecules; 0.10 eV in the final-state part alone) and 0.18 eV for Si (7%; 6 molecules; 0.11 eV in the final-state part alone). In tests on a few insulators and semiconductors, a line moved by 0.03 eV on average and 0.16 at most with the holes twice as far apart, at the same coverage (21 holes, in PBEsol); by 0.03 eV on average and 0.10 at most with a thicker slab (9 holes, in PBEsol); by 0.01 eV on average and 0.08 at most with a finer k-mesh (15 holes, in PBEsol); by 0.03 eV on average and 0.13 at most with a cutoff of 600 eV and exact projectors (9 holes, in r²SCAN). Between our thin slabs of one compound, the distance of the substrate's own lines from each other varies by up to about 0.4 eV (0.7 in SrTiO₃). No shift of a surface species from a free molecule was checked against measurements, and such a one also has the error of the face's vacuum level. The lines are for this coverage, and include the field of the species in the other cells. In three PBEsol tests outside metals, a quarter of the coverage moved a line by 0.14 to 0.37 eV, or 14 to 27% of the species' change to the vacuum level. A line also depends on its structure: bonds 0.02 Å shorter moved one molecule's Hf 4f by 0.22 eV.", "substrate": {"about": "Its own lines are of a hole on one atom near the clean slab's middle, which is only 4 Å under its outermost atoms, moved by their initial-state shifts to the mean of that element's atoms there.", "binding_energy_eV": {"Si 2p3/2": {"r²SCAN": 103.95, "HSE06": 104.0, "PBEsol": 104.08}, "Ge 3d5/2": {"r²SCAN": 33.63, "HSE06": 33.68, "PBEsol": 33.69}}, "standard_deviation_of_those_atoms'_levels_in_r²SCAN_eV": {"Si": 0.18, "Ge": 0.12}, "electronic_permittivity_in_the_slab's_middle_in_r²SCAN": 12.0, "change_of_the_vacuum_level_from_the_clean_face's_in_r²SCAN_eV": 0.18}, "lines": [{"line": "F 1s", "atom": "F1", "which_is": "F, bonded to Ge of the surface", "atoms_like_it_with_itself": 1, "bond_lengths_ang": {"surface Ge": [1.79]}, "height_over_the_clean_face's_outermost_heavy_atom_ang": 0.4, "binding_energy_eV": {"r²SCAN": 688.87, "HSE06": 688.77, "PBEsol": 688.87}, "shifts": [{"from": "free XeF2's F bonded to Xe", "eV": {"r²SCAN": -2.47, "HSE06": -2.45, "PBEsol": -2.6}, "initial-state_part_in_r²SCAN_eV": -0.68, "final-state_part_in_r²SCAN_eV": -1.79}], "in_r²SCAN": {"bader_charge_without_and_with_the_hole_e": [-0.76, -0.03], "species'_gain_of_bader_electrons_with_the_hole": 0.25, "correction_for_the_hole's_images_already_included_eV": 2.4}}, {"line": "Xe 3d5/2", "atom": "Xe2", "which_is": "Xe (which has no bond to the surface)", "atoms_like_it_with_itself": 1, "height_over_the_clean_face's_outermost_heavy_atom_ang": 3.3, "binding_energy_eV": {"r²SCAN": 675.06, "HSE06": 675.04, "PBEsol": 675.03}, "shifts": [{"from": "free XeF2's Xe bonded to 2 F", "eV": {"r²SCAN": -4.56, "HSE06": -4.79, "PBEsol": -4.45}, "initial-state_part_in_r²SCAN_eV": -3.34, "final-state_part_in_r²SCAN_eV": -1.22}], "in_r²SCAN": {"bader_charge_without_and_with_the_hole_e": [0.01, 0.96], "species'_gain_of_bader_electrons_with_the_hole": 0.07, "correction_for_the_hole's_images_already_included_eV": 3.11}}, {"line": "F 1s", "atom": "F3", "which_is": "F, bonded to Si of the surface", "atoms_like_it_with_itself": 1, "bond_lengths_ang": {"surface Si": [1.61]}, "height_over_the_clean_face's_outermost_heavy_atom_ang": 1.2, "binding_energy_eV": {"r²SCAN": 690.48, "HSE06": 690.37, "PBEsol": 690.4}, "shifts": [{"from": "free XeF2's F bonded to Xe", "eV": {"r²SCAN": -0.86, "HSE06": -0.85, "PBEsol": -1.06}, "initial-state_part_in_r²SCAN_eV": 0.32, "final-state_part_in_r²SCAN_eV": -1.18}], "in_r²SCAN": {"bader_charge_without_and_with_the_hole_e": [-0.87, -0.06], "species'_gain_of_bader_electrons_with_the_hole": 0.17, "correction_for_the_hole's_images_already_included_eV": 2.46}}, {"line": "Ge 3d5/2", "atom": "Ge4", "which_is": "surface Ge bonded to H and 2 Si, and to F of the species", "atoms_like_it_with_itself": 1, "bond_lengths_ang": {"H": [1.53], "Si": [2.39, 2.4], "species F": [1.79]}, "height_over_the_clean_face's_outermost_heavy_atom_ang": 0.0, "binding_energy_eV": {"r²SCAN": 34.67, "HSE06": 34.75, "PBEsol": 34.63}, "shifts": [{"from": "the substrate's own line", "eV": {"r²SCAN": 1.04, "HSE06": 1.06, "PBEsol": 0.94}, "initial-state_part_in_r²SCAN_eV": 0.47, "final-state_part_in_r²SCAN_eV": 0.57}], "in_r²SCAN": {"bader_charge_without_and_with_the_hole_e": [0.68, 0.34], "correction_for_the_hole's_images_already_included_eV": 2.33}}, {"line": "Si 2p3/2", "atom": "Si5", "which_is": "surface Si bonded to H and 2 Ge, and to F of the species", "atoms_like_it_with_itself": 1, "bond_lengths_ang": {"H": [1.49], "Ge": [2.37, 2.38], "species F": [1.61]}, "height_over_the_clean_face's_outermost_heavy_atom_ang": 0.1, "binding_energy_eV": {"r²SCAN": 105.34, "HSE06": 105.37, "PBEsol": 105.29}, "shifts": [{"from": "the substrate's own line", "eV": {"r²SCAN": 1.38, "HSE06": 1.37, "PBEsol": 1.21}, "initial-state_part_in_r²SCAN_eV": 0.7, "final-state_part_in_r²SCAN_eV": 0.68}], "in_r²SCAN": {"bader_charge_without_and_with_the_hole_e": [1.67, 0.93], "correction_for_the_hole's_images_already_included_eV": 2.31}}], "agreement_of_the_functionals": {"shifts_whose_sign_they_agree_on": 5, "shifts_whose_sign_they_disagree_on": 0, "their_mean_span": "0.20 eV, or 10% of the shifts' mean size"}, "clean_face's_top_atoms'_binding_energies_in_r²SCAN_eV": ["Ge bonded to H, 2 Ge and Si, 0.0 Å deep: 33.85", "Si bonded to H and 3 Ge, 0.0 Å deep: 104.17", "Ge bonded to H, 2 Si and Ge, 0.0 Å deep: 33.84", "Ge bonded to H and 3 Si, 0.0 Å deep: 33.86", "Si bonded to H, Si and 2 Ge, 0.1 Å deep: 104.14", "Si bonded to H, 2 Si and Ge, 0.1 Å deep: 104.13", "Ge bonded to Si and 3 Ge, 1.2 Å deep: 33.63", "Si bonded to Si and 3 Ge, 1.3 Å deep: 103.95"], "structure": {"about": "In Å, with z along the outward normal. The atoms with lines are numbered, and the rest of the species and the slab's nearest atoms follow.", "cell_ang": [[11.067, 0.0, 0.0], [0.0, 11.067, 0.0], [0.0, 0.0, 23.0]], "atoms": ["F1 0.00 0.00 0.00", "Xe2 -1.49 -1.35 2.90", "F3 3.31 -3.44 0.85", "Ge4 1.24 -1.24 -0.35", "Si5 4.14 -4.18 -0.31", "H 5.08 -5.12 0.37", "H 1.63 -1.67 1.06", "Ge 5.40 -2.64 -1.61", "Ge 2.66 -5.43 -1.69", "Si 2.79 0.06 -1.63", "Si -0.05 -2.77 -1.68", "H -1.73 1.60 1.02", "Si -2.01 1.93 -0.40", "Ge -0.18 2.89 -1.59", "Si -2.91 0.17 -1.67", "H -1.28 -4.16 0.99", "H -4.35 -1.08 1.05", "Si -1.48 -1.31 -2.90", "Ge 1.34 1.48 -2.91"]}, "run_times": ["the ground state of a slab in VASP, in PBEsol and then r²SCAN, with its answer to a field (83 atoms): 660 s on 16 vCPUs (Intel Xeon).", "the ground state of a slab in VASP, in PBEsol and then r²SCAN and then HSE06 (83 atoms): 871 s on 16 vCPUs (AMD EPYC).", "a core hole of a slab in VASP, in PBEsol and then r²SCAN, 5 runs (83 atoms): 256 to 641 s each on 16 vCPUs (AMD EPYC, Intel Xeon).", "a core hole of a slab in VASP, in PBEsol and then r²SCAN and then HSE06, 5 runs (83 atoms): 722 to 1,358 s each on 16 vCPUs (AMD EPYC, Intel Xeon)."]}